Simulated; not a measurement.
{"step": "Mo(HN(CH3)2)(NH2)* → Mo(NH2)* + HN(CH3)2*", "face": "β-Mo₂N(001)", "about": "Part of a network of reactions for the thermal atomic layer deposition of Mo2N on itself. The slab was cut from the crystal at rev-vdW-DF2's lattice (a = 4.244, c = 7.987 Å), and is 10.3 Å thick, with its lowest 67% of atoms held and Mo and N outermost. In rev-vdW-DF2 it had the lowest surface energy of 12 endings with the film's own formula, of 8 low-index faces that aren't polar, each in its smallest cell. In rev-vdW-DF2's tests of this slab with Cl, CO and an adatom, a finer k-mesh than the energies' moved an energy of adsorption by up to 0.03 eV (1.3%), a wider cell (where the site was the same) by 0.01 eV (0.4%), and more held layers by 0.01 eV (0.6%), where the percentages are of those energies' mean size. In rev-vdW-DF2 3.5% of the bulk crystal's phonon modes are imaginary, down to 125i cm⁻¹, so it may distort, though this slab didn't. By that functional's static energies this ending would take up more N wherever the film is stable, so a lone fragment here binds to a face that would probably be partly covered. Vibrations are taken on a rigid slab, so by the reduced mass the stretch of a bond to one of its N, other than H's, can be a quarter or more too low. The film is taken to be this form of the crystal, though it may grow in another, or be amorphous.", "method": "Plane-wave PAW DFT in our DFT code. rev-vdW-DF2 made the structures and vibrations, from starts that learned potentials proposed, and r²SCAN+rVV10, optB88-vdW and RPBE are single points on those structures. optB88-vdW is close kin to rev-vdW-DF2, so their agreement shows little, and RPBE has no dispersion, so it binds large fragments too weakly. A star marks what is adsorbed. Each fragment is alone in its cell on a clean face, where a film that grows is crowded and rough. Energies are electronic, with no zero-point energy unless they say so. The slab is Mo72N36, with its lowest 72 atoms held, in a cell of 1.08 nm² by 27.5 Å, with a dipole correction. Its k-mesh is 2×2 shifted for structures and 3×3 shifted for energies, which are extrapolated from a Gaussian smearing of 0.2 eV. Each energy had a search for lower electronic states. rev-vdW-DF2's also tested for a magnet, and the other methods have spin only where it found one. Wavenumbers are with the slab held still, so by the reduced mass the stretch of a bond to one of its atoms is too low, by up to about half where that atom is much the lighter. Reactants and products are each at their lowest found, and apart, from runs that aren't among those timed here. Atoms count as bonded within 1.22 times the sum of their covalent radii plus 0.1 Å, and hollows of different stacking aren't told apart.", "search": "The learned potential PET-MAD began 18 scans and 40 guesses with the bonds half made, and refined the lowest, which it also tried at 24 other places. Another learned potential climbed from 32 copies of the lowest tops. DFT tried 2 of the lowest paths, and a lower one may exist. Moves between sites and conformers are taken to be faster than the step. One calculator jumped between all these structures, which is the likely cause of any warning on its trajectory's energy.", "known_errors": ["Against 15 barriers of small molecules on Ru, Rh, Ir and NiAl, derived from measurements (three are those of functionals that match molecular beams, one of them RPBE), the mean absolute error was 0.41 eV (46% of the mean size) in rev-vdW-DF2, 0.50 (55%) in r²SCAN+rVV10, 0.35 (39%) in optB88-vdW and 0.16 (18%) in RPBE. On average rev-vdW-DF2 put the 7 from the gas 0.56 eV (77%) too low, the 5 splittings on the surface 0.29 eV (31%) too low and the 3 recombinations 0.28 eV (22%) too high. In rev-vdW-DF2, 29 differences between them of over 0.2 eV (0.87 on average) were 58% off, and 86% had the right sign. So rev-vdW-DF2 missed our pass mark (0.2 eV and 25%, with differences under 50% off and 85% right in sign). RPBE met it. Trends between faces are barely tested. No measured case had a halogen, a precursor or a large ligand, or was on Mo or a silicide.", "In all 26 whole reactions that were checked against tabulated enthalpies (of metal halides, carbonyls and RuO₄), all four methods put the way from the gaseous precursor to the film too far uphill, by a mean 1.6 to 1.9 eV a molecule (47% to 57% of the mean size). Their spread doesn't show this error, and how it's shared among the steps is unknown.", "A random 162 steps were searched again on PET-MAD alone, about three times as hard and from another seed. In rev-vdW-DF2 its top was over 0.1 eV lower (about 14% of a typical barrier) in 24, and that much higher in 11. Only 10 of the lower ones were converged saddles that lead to the products, and those were at most 0.5 eV lower.", "As a test of the program alone, VASP made r²SCAN+rVV10 single points on the same structures for 1099 steps of smaller fragments without spin. Its barriers differed from our DFT code's by a mean 0.004 eV (0.6% of their mean size), and by at most 0.03."], "outcome": "The top is a saddle that was converged on DFT's forces, with a negative curvature along its mode. DFT relaxations from its two sides gave the structures before and after it. Those could stop at 0.05 eV/Å, so either may be a shelf and no true minimum.", "top_above_the_reactants_eV": {"rev-vdW-DF2": 0.68, "r²SCAN+rVV10": 0.63, "optB88-vdW": 0.72, "RPBE": 1.01, "range": "0.38 eV, 50% of their mean size (0.09 eV without RPBE)"}, "reaction_energy_eV": {"rev-vdW-DF2": 0.08, "r²SCAN+rVV10": -0.02, "optB88-vdW": 0.12, "RPBE": 0.4, "range": "0.42 eV, 271% of their mean size (0.14 eV without RPBE)", "signs": "too near zero to tell"}, "rates": {"about": "By transition-state theory, at kT/h over the highest in free energy of the top and the two sides, with no tunnelling, diffusion or count of equivalent paths. Where two fragments meet, a constant is per site, and is to be multiplied by both coverages. The adsorbate's atoms vibrate harmonically on a rigid slab, with imaginary modes and those under 50 cm⁻¹ raised to that, which understates the entropy of what is loosely bound.", "°C": [200, 300, 400], "forward": {"rev-vdW-DF2_zero_point_change_to_the_top_eV": -0.06, "rev-vdW-DF2_prefactor_over_the_top_at_300_°C_per_s": "4.4e+12", "log10_rate_constant_per_s": {"rev-vdW-DF2": [6.0, 7.2, 8.1], "r²SCAN+rVV10": [6.5, 7.6, 8.4], "optB88-vdW": [5.6, 6.8, 7.7], "RPBE": [2.4, 4.3, 5.5], "range": [4.1, 3.3, 2.9], "range_without_RPBE": [0.9, 0.8, 0.7]}}, "backward": {"rev-vdW-DF2_zero_point_change_to_the_top_eV": -0.07, "rev-vdW-DF2_prefactor_over_the_top_at_300_°C_per_s": "1.1e+13", "log10_rate_constant_per_s": {"rev-vdW-DF2": [7.4, 8.4, 9.1], "r²SCAN+rVV10": [6.8, 7.9, 8.7], "optB88-vdW": [7.4, 8.4, 9.1], "RPBE": [7.2, 8.3, 9.0], "range": [0.6, 0.5, 0.4], "range_without_RPBE": [0.6, 0.5, 0.4]}}}, "in_rev-vdW-DF2": {"apart": {"Mo(HN(CH3)2)(NH2)*": "Mo to 4 Mo; N to 1 Mo", "Mo(NH2)*": "Mo to 5 Mo and 1 N; N to 1 Mo", "HN(CH3)2*": "N to 1 Mo"}, "along_the_path": {"before": {"eV_against_the_top_on_the_structures_mesh": -0.67, "parting_Mo1–N6_Å": 2.24, "bonded": "Mo to 4 Mo; N to 1 Mo"}, "top": {"eV_against_the_top_on_the_structures_mesh": 0.0, "parting_Mo1–N6_Å": 2.79, "bonded": "Mo to 5 Mo; N to 1 Mo (×2)"}, "after": {"eV_against_the_top_on_the_structures_mesh": -0.17, "parting_Mo1–N6_Å": 3.24, "bonded": "Mo to 5 Mo; N to 1 Mo (×2)"}}, "at_the_top": {"bonds_to_the_slab_Å": {"Mo1–Mo(s)": [2.28, 2.63, 2.71, 2.9, 3.39], "N6–Mo(s)": [2.44], "N12–Mo(s)": [2.19]}, "own_bonds_Å": {"C2–N6": 1.47, "N6–C8": 1.48, "Mo1–N12": 2.1}, "bader_charge_e": -0.11, "bader_charges_e": {"Mo1": 0.43, "C2": 0.28, "N6": -1.04, "C8": 0.3, "N12": -1.19}, "work_function_eV": {"clean": 4.15, "with_it": 3.08}, "d_band_centre_of_the_bonded_atoms_when_clean_eV": -0.33, "largest_move_of_a_slab_atom_Å": 0.18, "wavenumbers_cm-1": "113i 55 66 93 111 146 161 179 199 219 251 274 337 429 501 588 637 676 837 937 988 1041 1104 1163 1200 1368 1389 1393 1406 1426 1432 1450 1470 2810 2907 2918 2980 2990 3015 3038 3314 3403", "structure_Å": "Mo1 0.00 0.00 1.32; C2 -1.00 2.15 3.04; H3 -1.40 2.63 3.95; H4 -0.36 1.31 3.38; H5 -0.38 2.87 2.48; N6 -2.08 1.65 2.18; H7 -2.62 2.47 1.82; C8 -3.02 0.78 2.92; H9 -3.92 0.62 2.32; H10 -3.29 1.24 3.89; H11 -2.55 -0.20 3.10; N12 1.21 -1.58 1.96; H13 2.15 -1.39 2.33; H14 0.83 -2.40 2.45; Mo(s) -0.26 -0.29 -2.05; Mo(s) -1.72 -1.72 -0.26; Mo(s) 1.24 1.19 -0.17; Mo(s) -1.85 1.25 -0.22; Mo(s) 1.19 -1.77 -0.21"}}, "run_times": ["a search for a fragment's poses with the learned potential PET-MAD (122 atoms): 834 s on 16 vCPUs (Intel Xeon).", "a search for a step's saddles with the learned potential PET-MAD (122 atoms): 694 s on 16 vCPUs (AMD EPYC).", "rev-vdW-DF2 search for a saddle and its ends in our DFT code, with the learned potential PET-MAD choosing the steps, 2 runs (122 atoms): 1,148 to 2,045 s each on 16 vCPUs (AMD EPYC, Intel Xeon).", "rev-vdW-DF2 relaxation of a slab in our DFT code (108 atoms): 56 s on 16 vCPUs (AMD EPYC).", "rev-vdW-DF2 single point on a slab in our DFT code, with a search for lower electronic states, 3 runs (108 to 122 atoms): 31 to 1,487 s each on 16 vCPUs (AMD EPYC, Intel Xeon).", "r²SCAN+rVV10 single point on a slab in our DFT code, with a search for lower electronic states, 2 runs (108 to 122 atoms): 226 to 227 s each on 16 vCPUs (AMD EPYC).", "optB88-vdW single point on a slab in our DFT code, with a search for lower electronic states, 2 runs (108 to 122 atoms): 95 to 134 s each on 16 vCPUs (AMD EPYC, Intel Xeon).", "RPBE single point on a slab in our DFT code, with a search for lower electronic states, 2 runs (108 to 122 atoms): 107 to 122 s each on 16 vCPUs (Intel Xeon).", "searches for saddles and their ends with a learned potential, and not DFT (122 atoms): 33 s on one shared H100.", "rev-vdW-DF2 force constants of an adsorbate by finite differences in our DFT code, 3 runs (122 atoms): 839 to 1,386 s each on 16 vCPUs (AMD EPYC, Intel Xeon)."]}